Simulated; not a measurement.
{"material": "amorphous SiO₂/largely crystalline HfO₂ with an oxide layer of 75% Ti and 25% Ce", "family": "dipole layers between amorphous silica and largely crystalline hafnia", "design": {"dopant": "Ti", "codopant": "Ce", "share": 25}, "added_cations_1e14_per_cm2": {"Ce": 1.81, "Ti": 5.44}, "method": "Learned potentials made this structure. NEP89 quenched the two films, and PET-MAD relaxed them, and then, with every mass set to 25 u, melted the middle of the stack at 5000 K, held it at 3200 K for 4.5 ps, cooled it to 1400 K in 9 ps and then to 100 K, and relaxed it. r²SCAN at 500 eV (PAW, Γ point, dipole correction) then relaxed it for up to 12 steps, towards 0.12 eV/Å. Atoms tagged 0 stayed where the potentials put them, and those tagged 2 moved as one body. The undoped stacks' and crystalline oxides' values were calculated beforehand in the DFT code, with the same PAW files. A threshold shift is the vacuum step of a blank, which is the same stack with a layer of HfO₂, less this stack's.", "check_against_measurements": "This method missed its check: for six elements, differences between mean shifts were 0.32 V off, where 0.25 was allowed and predicting no change gives 0.44. That supports a large change's direction, and not its size. The other quantities are unchecked. No measured shift was compared for Ce. Measured with Ti alone, in other stacks: about +0.25 V for 1 nm of its oxide (Maeng et al., Applied Physics Letters 96, 082905, 2010).", "limits": "There is no silicon channel, gate metal or fixed charge, and the layer was put at the interface by hand. The potentials have no explicit long-range electrostatics. PET-MAD's energies favour large dipoles more than r²SCAN's do, so it probably exaggerates differences between layers. The slab's free faces can set its gap. The melt's height is fixed by an assumed volume for each oxide, which the added thickness mostly repeats.", "note": "This is one small glass. Its step scatters from glass to glass by 0.6 to 1.2 V, depending on the layer, so only the mean of many is a prediction. A state's shares are as the DFT code divides it among the atoms, and another division would give other shares.", "zero_of_the_shifts": "The blank only adds HfO₂ to HfO₂, which should shift nothing, yet its vacuum step lies 0.26 ± 0.05 V from that of the stack with no layer, for an unknown cause. So the zero of these shifts is unsure by about that much, and those from the blank were mostly more negative than the measured ones.", "threshold_shift_of_all_cells_V": {"mean": -0.278, "standard_error": 0.061, "cells": 122, "mean_from_the_stack_with_no_layer": -0.015}, "r2SCAN": {"vacuum_step_hafnia_less_silica_eV": -1.747, "slab_gap_eV": 1.924, "highest_filled_state_shares": {"O": 0.95, "Si": 0.0, "Hf": 0.05, "Ti": 0.0, "Ce": 0.0}, "lowest_empty_state_shares": {"O": 0.03, "Si": 0.0, "Hf": 0.0, "Ti": 0.0, "Ce": 0.96}, "threshold_shift_V": -0.198, "largest_force_left_eV_per_angstrom": 0.104, "dopants": {"Ce": {"effective_coordination_number": 4.64, "oxygen_bond_angstrom": 2.186, "share_of_its_oxygens_on_Si": 0.4, "share_of_its_oxygens_on_Hf": 0.5}, "Ti": {"effective_coordination_number": 4.42, "oxygen_bond_angstrom": 1.88, "share_of_its_oxygens_on_Si": 0.38, "share_of_its_oxygens_on_Hf": 0.54}}, "Si_O_Si_bridges": 40, "oxygens_on_one_Si": 16, "O_O_bonds": 0}, "structure_from_the_learned_potentials": {"cell_angstrom": [10.5, 10.5, 29.0], "elements": "O O O O O Si Si O Si Si Si Si O O O O O O Si O O O Si O Si Si O Si Si O O O O O O Si O O O O Si O O O O Si Si Si O O O Si Si Si O O O O O O O Si O O O Si O O Si Si O O Hf Hf O Hf Hf O Hf O O O O O Hf O O O O Hf O O Hf Hf Hf Hf Hf O Hf O O Hf Hf O O O O O O O O Hf O O Hf O Hf O O O O O Hf O O Hf O O O O O Hf O O O O Hf O Hf O O O Hf O Ti Ti O O O O O O O Ce O Ti O Ti O O O O O Ti Ce O Ti O", "tags": "111000101010110100111100010011000101110011101011010100111101110001110000212121122211121111122121111122212111222222222221211111122122211121121222111111111111111111111111", "positions_angstrom": [[7.497, 0.993, 9.348], [1.055, 7.959, 9.432], [8.963, 4.982, 12.906], [3.056, 2.138, 5.231], [9.836, 2.84, 7.524], [6.588, 8.017, 8.481], [8.915, 4.967, 11.29], [6.633, 6.939, 7.276], [2.641, 8.252, 9.189], [5.746, 5.693, 6.788], [6.752, 2.525, 13.217], [9.728, 3.36, 5.97], [8.979, 9.671, 10.536], [2.869, 2.077, 14.295], [7.892, 8.933, 8.326], [1.482, 2.431, 12.034], [4.562, 0.267, 6.398], [6.863, 2.815, 7.464], [6.181, 6.199, 11.026], [9.704, 1.444, 12.209], [7.168, 2.369, 11.675], [6.436, 7.397, 9.967], [1.737, 2.535, 6.065], [1.404, 1.349, 7.141], [3.181, 6.99, 6.644], [0.662, 6.427, 9.879], [0.522, 5.616, 8.473], [4.098, 9.515, 7.265], [2.282, 9.055, 13.829], [3.614, 0.848, 12.011], [2.936, 9.624, 8.417], [5.341, 8.984, 8.154], [10.031, 4.957, 6.095], [1.614, 10.404, 13.161], [1.696, 6.51, 6.243], [0.104, 2.308, 11.162], [3.418, 8.234, 10.599], [2.521, 7.7, 12.898], [3.284, 7.019, 8.279], [5.412, 4.876, 8.15], [2.388, 1.365, 12.899], [0.437, 1.668, 9.696], [9.738, 6.254, 10.647], [1.871, 3.975, 6.833], [2.85, 6.968, 16.155], [6.883, 3.196, 5.869], [9.344, 1.174, 13.769], [3.819, 5.787, 15.666], [3.531, 8.483, 6.142], [4.555, 6.052, 11.358], [0.426, 2.668, 5.109], [3.132, 6.943, 11.555], [5.512, 3.273, 8.264], [0.095, 1.511, 8.096], [1.921, 6.037, 10.894], [7.341, 5.058, 10.696], [8.109, 2.285, 14.138], [5.779, 2.946, 15.823], [6.562, 4.777, 5.74], [5.95, 0.167, 11.145], [9.397, 7.564, 13.327], [8.484, 10.224, 9.106], [9.449, 0.382, 7.999], [4.343, 6.039, 6.064], [8.344, 2.953, 5.261], [6.482, 1.531, 10.458], [5.512, 2.633, 9.742], [6.746, 6.688, 12.476], [0.892, 5.282, 6.935], [4.426, 1.811, 6.022], [4.299, 2.592, 7.445], [5.72, 2.302, 5.174], [7.459, 1.765, 23.461], [5.31, 0.174, 18.822], [2.206, 0.622, 23.88], [0.548, 8.757, 19.582], [3.958, 1.772, 23.46], [6.144, 9.044, 13.11], [3.776, 3.174, 19.794], [2.203, 5.875, 23.888], [0.455, 3.025, 21.882], [9.206, 8.315, 23.83], [9.199, 4.217, 15.697], [1.624, 2.29, 16.883], [7.707, 2.982, 16.245], [5.71, 0.622, 23.884], [4.18, 8.966, 18.047], [4.282, 3.557, 17.916], [3.852, 1.276, 19.428], [8.712, 0.49, 18.581], [5.735, 9.154, 20.176], [0.453, 5.551, 22.074], [3.953, 7.025, 23.458], [3.881, 2.322, 16.099], [9.206, 9.683, 22.352], [7.775, 8.002, 19.784], [7.525, 7.612, 16.619], [5.699, 3.984, 20.185], [0.49, 5.475, 19.515], [7.718, 9.153, 18.095], [9.203, 5.873, 23.891], [0.455, 1.768, 23.461], [5.707, 9.686, 22.355], [5.963, 8.555, 15.883], [5.705, 5.878, 23.888], [2.269, 9.506, 20.246], [9.141, 9.576, 20.206], [9.628, 7.14, 19.62], [7.458, 0.3, 22.063], [5.705, 3.064, 23.835], [9.206, 3.06, 23.844], [2.205, 9.689, 22.352], [2.202, 8.316, 23.824], [0.455, 8.277, 21.871], [7.456, 7.022, 23.46], [0.455, 0.304, 22.066], [9.205, 4.432, 22.369], [7.465, 3.023, 21.882], [5.702, 8.318, 23.83], [3.106, 4.316, 15.69], [3.956, 8.277, 21.872], [4.376, 6.1, 14.158], [5.705, 5.066, 18.303], [5.215, 5.782, 16.51], [6.217, 4.028, 13.434], [1.008, 0.348, 16.346], [7.414, 3.822, 18.111], [7.46, 8.272, 21.874], [3.955, 5.55, 22.075], [2.944, 0.307, 16.364], [3.959, 0.303, 22.068], [5.706, 4.438, 22.366], [2.207, 3.063, 23.836], [1.082, 8.253, 17.719], [5.288, 0.519, 16.809], [3.815, 9.493, 14.286], [0.454, 7.024, 23.458], [9.462, 7.4, 16.095], [3.673, 7.946, 19.77], [9.204, 0.617, 23.882], [0.152, 10.468, 18.142], [7.458, 5.549, 22.074], [2.203, 4.436, 22.364], [3.957, 3.025, 21.879], [0.945, 7.202, 16.333], [4.433, 9.466, 16.224], [8.538, 1.338, 16.824], [0.02, 1.474, 14.867], [7.451, 6.192, 15.09], [4.606, 6.294, 19.381], [1.295, 8.896, 15.149], [7.16, 6.644, 18.357], [9.781, 3.671, 10.817], [0.807, 3.837, 15.723], [0.655, 5.849, 14.79], [5.052, 10.452, 12.777], [9.156, 4.514, 20.223], [6.118, 5.747, 13.92], [0.706, 5.464, 17.553], [1.82, 7.002, 19.83], [5.735, 1.36, 13.674], [6.879, 1.312, 19.257], [2.094, 4.253, 20.156], [9.354, 6.146, 14.352], [8.045, 8.897, 12.308], [8.711, 10.225, 13.884], [7.878, 3.132, 19.862], [9.241, 2.047, 19.685]]}, "structure_after_r2SCAN": {"cell_angstrom": [10.5, 10.5, 29.0], "elements": "O O O O O Si Si O Si Si Si Si O O O O O O Si O O O Si O Si Si O Si Si O O O O O O Si O O O O Si O O O O Si Si Si O O O Si Si Si O O O O O O O Si O O O Si O O Si Si O O Hf Hf O Hf Hf O Hf O O O O O Hf O O O O Hf O O Hf Hf Hf Hf Hf O Hf O O Hf Hf O O O O O O O O Hf O O Hf O Hf O O O O O Hf O O Hf O O O O O Hf O O O O Hf O Hf O O O Hf O Ti Ti O O O O O O O Ce O Ti O Ti O O O O O Ti Ce O Ti O", "tags": "111000101010110100111100010011000101110011101011010100111101110001110000212121122211121111122121111122212111222222222221211111122122211121121222111111111111111111111111", "positions_angstrom": [[7.487, 0.981, 9.318], [1.059, 7.958, 9.45], [8.951, 4.944, 12.879], [3.056, 2.138, 5.231], [9.836, 2.84, 7.524], [6.588, 8.017, 8.481], [8.923, 4.951, 11.261], [6.633, 6.939, 7.276], [2.644, 8.25, 9.189], [5.746, 5.693, 6.788], [6.757, 2.486, 13.19], [9.728, 3.36, 5.97], [9.009, 9.69, 10.515], [2.888, 2.001, 14.272], [7.892, 8.933, 8.326], [1.489, 2.399, 12.033], [4.562, 0.267, 6.398], [6.863, 2.815, 7.464], [6.186, 6.177, 11.005], [9.704, 1.432, 12.178], [7.185, 2.321, 11.652], [6.451, 7.393, 9.968], [1.737, 2.535, 6.065], [1.404, 1.349, 7.141], [3.181, 6.99, 6.644], [0.665, 6.421, 9.872], [0.522, 5.616, 8.473], [4.098, 9.515, 7.265], [2.289, 8.996, 13.79], [3.607, 0.794, 11.97], [2.936, 9.624, 8.417], [5.341, 8.984, 8.154], [10.031, 4.957, 6.095], [1.618, 10.35, 13.136], [1.696, 6.51, 6.243], [0.118, 2.296, 11.148], [3.428, 8.207, 10.596], [2.513, 7.637, 12.872], [3.284, 7.019, 8.279], [5.412, 4.876, 8.15], [2.393, 1.313, 12.874], [0.45, 1.663, 9.688], [9.737, 6.254, 10.641], [1.871, 3.975, 6.833], [2.857, 6.869, 16.095], [6.883, 3.196, 5.869], [9.368, 1.147, 13.736], [3.833, 5.698, 15.612], [3.531, 8.483, 6.142], [4.563, 6.012, 11.317], [0.426, 2.668, 5.109], [3.14, 6.898, 11.526], [5.512, 3.273, 8.264], [0.095, 1.511, 8.096], [1.924, 6.001, 10.866], [7.352, 5.043, 10.674], [8.115, 2.232, 14.107], [5.82, 2.883, 15.783], [6.562, 4.777, 5.74], [5.936, 0.138, 11.091], [9.435, 7.512, 13.319], [8.486, 10.223, 9.093], [9.449, 0.382, 7.999], [4.343, 6.039, 6.064], [8.344, 2.953, 5.261], [6.479, 1.512, 10.431], [5.512, 2.63, 9.742], [6.731, 6.677, 12.458], [0.892, 5.282, 6.935], [4.426, 1.811, 6.022], [4.299, 2.592, 7.445], [5.72, 2.302, 5.174], [7.498, 1.638, 23.399], [5.378, 0.063, 18.744], [2.245, 0.494, 23.818], [0.59, 8.655, 19.538], [3.997, 1.645, 23.399], [6.211, 9.051, 13.088], [3.809, 3.05, 19.736], [2.242, 5.748, 23.826], [0.495, 2.898, 21.82], [9.245, 8.188, 23.768], [9.21, 4.16, 15.684], [1.606, 2.214, 16.869], [7.749, 2.892, 16.212], [5.75, 0.494, 23.822], [4.223, 8.879, 17.98], [4.295, 3.467, 17.864], [3.932, 1.157, 19.368], [8.768, 0.392, 18.516], [5.758, 9.048, 20.117], [0.492, 5.423, 22.012], [3.993, 6.898, 23.396], [3.934, 2.241, 16.057], [9.246, 9.556, 22.29], [7.817, 7.896, 19.722], [7.547, 7.559, 16.574], [5.719, 3.88, 20.118], [0.541, 5.381, 19.467], [7.714, 9.085, 18.048], [9.243, 5.746, 23.829], [0.494, 1.641, 23.399], [5.746, 9.559, 22.294], [5.978, 8.488, 15.831], [5.745, 5.75, 23.826], [2.308, 9.402, 20.186], [9.172, 9.471, 20.14], [9.663, 7.035, 19.562], [7.498, 0.173, 22.001], [5.744, 2.936, 23.774], [9.246, 2.933, 23.782], [2.244, 9.562, 22.29], [2.242, 8.189, 23.762], [0.494, 8.149, 21.809], [7.496, 6.895, 23.398], [0.494, 0.176, 22.004], [9.245, 4.305, 22.307], [7.504, 2.896, 21.82], [5.741, 8.19, 23.768], [3.136, 4.226, 15.649], [3.996, 8.15, 21.81], [4.371, 6.015, 14.1], [5.736, 4.968, 18.24], [5.237, 5.689, 16.442], [6.231, 3.994, 13.388], [1.03, 0.314, 16.29], [7.447, 3.732, 18.064], [7.5, 8.145, 21.812], [3.994, 5.422, 22.013], [2.964, 0.245, 16.331], [3.998, 0.176, 22.006], [5.745, 4.31, 22.304], [2.247, 2.935, 23.774], [1.147, 8.139, 17.697], [5.313, 0.449, 16.738], [3.826, 9.428, 14.229], [0.493, 6.897, 23.396], [9.492, 7.346, 16.077], [3.721, 7.854, 19.707], [9.244, 0.489, 23.82], [0.184, 10.341, 18.066], [7.497, 5.422, 22.012], [2.242, 4.308, 22.303], [3.997, 2.898, 21.817], [0.965, 7.137, 16.287], [4.447, 9.395, 16.16], [8.624, 1.258, 16.762], [0.058, 1.469, 14.806], [7.478, 6.157, 15.048], [4.658, 6.21, 19.312], [1.322, 8.838, 15.121], [7.194, 6.553, 18.285], [9.81, 3.668, 10.801], [0.837, 3.788, 15.701], [0.664, 5.776, 14.757], [5.062, 10.406, 12.716], [9.196, 4.401, 20.165], [6.13, 5.707, 13.899], [0.744, 5.368, 17.503], [1.867, 6.896, 19.785], [5.725, 1.326, 13.623], [6.931, 1.216, 19.174], [2.13, 4.14, 20.096], [9.364, 6.09, 14.32], [8.102, 8.863, 12.278], [8.775, 10.181, 13.864], [7.921, 3.02, 19.8], [9.294, 1.94, 19.627]]}, "run_times": ["melt and quench of 2 cells with the learned potential PET-MAD, 64 runs (168 atoms): 2,931 to 5,860 s each on 4 vCPUs (AMD EPYC).", "r²SCAN relaxation, 128 runs (168 atoms): 215 to 11,271 s each on 16 vCPUs (AMD EPYC, Intel Xeon).", "HSE06 single point, 4 runs (168 atoms): 455 to 694 s each on 16 vCPUs (AMD EPYC)."]}